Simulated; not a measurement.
{"formula": "CsAg3HfS4", "space_group": "P-43m", "property": "band gap", "method": {"name": "HSE06, without phonons or spin–orbit coupling, but for the values that name the coupling", "program": "dft", "known_error": "In our tests on nine compounds of Cu with an early transition metal, HSE06 was usually too wide, by 0.3 eV on average, and in two such oxides of Ag it was within 0.25."}, "notes": ["The change that spin–orbit coupling makes to the gap is from HSE06 made self-consistent with it."], "structure": {"cell": {"a": 6.39}, "sites": [["Cs", "1a", 0, 0, 0], ["Ag", "3c", 0, 0.5, 0.5], ["Hf", "1b", 0.5, 0.5, 0.5], ["S", "4e", 0.2858, 0.2858, 0.2858]], "relaxed_in": "r²SCAN+rVV10", "starting_structure": "a calculated one from the Open Quantum Materials Database"}, "values": {"band_gap_eV": 2.37, "gap_type": "indirect", "valence_top_at": "R", "conduction_bottom_at": "Γ", "least_direct_gap_eV": 3.23, "least_direct_gap_at": "Γ", "band_gap_with_spin_orbit_eV": 2.33, "least_direct_gap_with_spin_orbit_eV": 3.17}, "ground_state": {"method": "r²SCAN+rVV10", "program": "dft", "energy_above_hull_meV_per_atom": 110, "band_gap_eV": 1.59, "band_gap_with_spin_orbit_eV": 1.53, "magnetic_order": "none"}, "run_times": {"this_property": ["HSE06 single point (9 atoms, 32 k-points): 11 s on 16 vCPUs (Intel Xeon).", "HSE06 single point with band energies (9 atoms, 3×3×3 k-mesh, bands at 1 k-point): 17 s on 16 vCPUs (Intel Xeon).", "HSE06+SOC single point with band energies (9 atoms, 3×3×3 k-mesh, bands at 1 k-point): 41 s on 16 vCPUs (AMD EPYC).", "Together these used 18 vCPU-minutes."]}}